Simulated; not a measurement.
{"formula": "Sr2ZnWO6", "space_group": "P2_1/c", "property": "point defect", "of": {"defect": "Zn on W's site"}, "method": {"name": "HSE06 supercell at one k-point, with the atoms held where r²SCAN left them after a search in PBEsol, and corrected for its size", "program": "VASP 6.6.1, with our DFT code for the band gap and the permittivities, and pydefect 0.10.1 for the correction"}, "notes": ["Charges from +4 to −4 were calculated, in a supercell of 80 atoms whose images lie 11.2 Å apart. There, at one mean-value k-point, away from Γ, VASP relaxed 33 defect structures with PBEsol, and then, with r²SCAN, the best at each charge that the defect held. A relaxation stops, often at its first step in the second functional, once it is predicted to gain under 4 meV more in the first or 8 meV in the second, and that gain is counted. One that runs out of steps may have up to 50 meV left. The size correction (after Kumagai and Oba) uses a static permittivity of 25 to 32 by axis.", "Each charge's spin was chosen at a k-point that splits degenerate levels, and in PBEsol unless another came close there, so a higher one may be the true one. Only the nearest neighbours are listed, so longer bonds may be left out.", "In such a compound of W, HSE06's gap may be too wide as well as too narrow, and the levels' depths err with it.", "The remaining notes are on the crystal's structure and ground state.", "In a wide-gap oxide of Ti, V, Nb, Ta, Mo or W, the gap in r²SCAN is typically 0 to 15% below the measured edge of absorption, by our tests.", "With spin–orbit coupling a gap in r²SCAN is usually too narrow, so it needn't be nearer the real one than the gap without."], "caution": "Some of these results are doubtful; see the notes after them.", "values": {"host_band_gap_eV": 4.58, "stable_charges": [1, -1, -2, -3, -4], "transition_levels": [{"charges": "+1/-1", "above_valence_band_eV": 1.18, "below_conduction_band_eV": 3.41}, {"charges": "-1/-2", "above_valence_band_eV": 1.3, "below_conduction_band_eV": 3.29}, {"charges": "-2/-3", "above_valence_band_eV": 1.86, "below_conduction_band_eV": 2.72}, {"charges": "-3/-4", "above_valence_band_eV": 2.14, "below_conduction_band_eV": 2.44}]}, "structure": {"cell": {"a": 5.627, "b": 5.607, "c": 9.713, "beta": 125.35}, "sites": [["Sr", "4e", 0.2524, 0.017, 0.7495], ["Zn", "2a", 0, 0, 0], ["W", "2d", 0.5, 0, 0.5], ["O", "4e", 0.2077, 0.0063, 0.2609], ["O", "4e", 0.2666, 0.7173, 0.0273], ["O", "4e", 0.3125, 0.2373, 0.0279]], "relaxed_in": "r²SCAN", "starting_structure": "a measured one from the Crystallography Open Database"}, "ground_state": {"method": "r²SCAN", "program": "our DFT code", "energy_above_hull_meV_per_atom": 0, "magnetic_order": "none"}, "notes_on_the_results": {"notes": ["The perfect crystal gains by a distortion that a defect or a carrier set off in another calculation, so it is probably unstable at 0 K, and these numbers are for the undistorted form.", "VASP then ran HSE06 on nine of the defect's structures and on the perfect cell, with the atoms held. Those are the states that were stable in r²SCAN or might become so, and the hybrid hasn't tested any other charge. The valence-band top is the perfect cell's highest level, moved by r²SCAN's step from its k-point to the true top, and the gap of 4.6 eV is HSE06's by our DFT code. These values leave out spin–orbit coupling, which narrows the ground state's gap by 0.10 eV.", "As the Fermi level rises through the gap, the defect's charge goes from +1 to −1, then −2, then −3, then −4. (+1/−1) lies 1.18 eV above the valence-band top and 3.41 eV below the conduction-band bottom. It takes more than one electron at once (negative U), and there the charge 0 lies 0.45 eV higher. (−1/−2) lies 1.30 eV above the valence-band top and 3.29 eV below the conduction-band bottom. (−2/−3) lies 1.86 eV above the valence-band top and 2.72 eV below the conduction-band bottom. (−3/−4) lies 2.14 eV above the valence-band top and 2.44 eV below the conduction-band bottom.", "Counting from the valence-band top, the study from r²SCAN's energies, in the same gap, has (+2/+1) at 0.66 eV; (+1/0) at 1.10 eV; (0/−1) at 1.31 eV; (−1/−2) at 1.54 eV; (−2/−3) at 2.35 eV; (−3/−4) at 2.61 eV. Not all of that study's levels are settled.", "At a charge of −4, it has 6 O at 2.07 Å, where W had 6 O at 1.92 Å. At a charge of −3, with one unpaired electron and 78% of the atoms' spin on four O and one Zn, it has 6 O at 1.98 to 2.09 Å, where W had 6 O at 1.92 Å. At a charge of −2, with two unpaired electrons and 75% of the atoms' spin on six O and one Zn, it has 6 O at 2.01 Å, where W had 6 O at 1.92 Å. At a charge of −1, with three unpaired electrons and 70% of the atoms' spin on six O, it has 6 O at 1.99 to 2.01 Å, where W had 6 O at 1.92 Å. At a charge of +1, with one unpaired electron and 72% of the atoms' spin on five O, it has 6 O at 1.88 to 2.18 Å, where W had 6 O at 1.92 Å, and one O atom has moved 1.1 Å off its site, and two O have formed a bond of 1.47 Å.", "In HSE06 some of the charge is in a band at a charge of +3, so that state is left out.", "At a charge of +1, HSE06 leaves a force of 1.5 eV/Å, net of any in the perfect cell, on an atom, so that state might gain up to some tenths of an eV by relaxing.", "These further numbers aren't settled. A state at a charge of +3 isn't counted, since some of the charge is in a band. If it is counted, then by HSE06's own states, at +3, +2, +1, 0, −1, −2, −3 and −4, (+3/+1) lies 0.27 eV above the valence-band top. The energy of so spread a hole depends on the cell. At its one k-point, the perfect crystal's highest filled level lies 0.13 eV below the valence-band top, and the hole gains up to 0.13 eV by exchange with itself.", "In r²SCAN another spin lay about as low at a charge of −1. The hybrid wasn't run with that spin, so such a charge may be more stable than it seems here."], "on_the_method": {"known_error": "This sort of defect wasn't checked systematically, but donors' levels deeper than 0.1 eV were 0.3 eV from measured ones on average, and anion vacancies' 0.5 eV."}}, "run_times": {"this_property": ["Our DFT code, r²SCAN single point (20 atoms, 36 k-points): 8 s on 4 vCPUs (AMD EPYC 9R45).", "Our DFT code, HSE06 single point with band energies (20 atoms, 24 k-points, bands at 6 k-points): 1.9 min on 16 vCPUs (AMD EPYC).", "Our DFT code, r²SCAN single point with band energies (20 atoms, 80 k-points, bands at 4 k-points): 14 s on 4 vCPUs (AMD EPYC).", "Our DFT code, r²SCAN DFPT Γ-point phonons, permittivity and Born charges with their ground state (20 atoms, 36 k-points, further k-points of its own for the field's response): 29 s on 16 vCPUs (AMD EPYC).", "pydefect, finite-size charge corrections, 53 runs: 2 to 4 s each on 4 vCPUs, summing to 2.0 min.", "Its runs, timed or not, include those on the perfect crystal, and the semilocal search for the defect's structures."]}}